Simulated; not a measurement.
{"formula": "Sr2MgRuO6", "space_group": "C2/m", "property": "magnetic moments under pressure", "method": {"name": "r²SCAN, from cells of slightly less and more volume with the shape and atoms relaxed, at 0 K", "program": "dft", "known_error": "In our tests of r²SCAN on three strongly magnetic metals, the net moment's fall with pressure was within 12% of the measured one in two of them, but three times too small in YFe₂, and in 29 crystals whose d ln m/d ln V was 1 or more, another meta-GGA found no magnetic order in half, and typically differed by a factor of two in the rest."}, "notes": ["The remaining notes are on the crystal's structure and ground state.", "Without a U, r²SCAN can turn an insulating oxide or halide with moments into a metal.", "r²SCAN can give a metal moments that are too large, or that the real one lacks, and can choose the wrong order."], "caution": "Some of these results are doubtful; see the notes after them.", "values": {"log_moment_slope_with_log_volume": 0.07, "hydrostatic_bulk_modulus_GPa": 143}, "structure": {"cell": {"a": 9.608, "b": 5.546, "c": 5.578, "beta": 125.43}, "sites": [["Sr", "4i", 0.25, 0, 0.7489], ["Mg", "2a", 0, 0, 0], ["Ru", "2d", 0, 0.5, 0.5], ["O", "4i", 0.2581, 0, 0.2191], ["O", "8j", 0.0201, 0.2575, 0.2788]], "relaxed_in": "r²SCAN", "starting_structure": "a calculated one from the Alexandria database"}, "ground_state": {"method": "r²SCAN", "program": "dft", "energy_above_hull_meV_per_atom": 0, "magnetic_order": "ferromagnetic"}, "notes_on_the_results": {"notes": ["With 2% less and more volume (steps of 0.02 in ln V), and the shape and atoms relaxed, in the same magnetic order, the pressure changes by +2.99 and −2.72 GPa, which is a bulk modulus of 143 GPa. Each 1% of volume changes a by 0.33%, b by 0.34% and c by 0.32%, and the angles too.", "The integral of the spin density's size, which is 0.21 μB per atom, changes by −0.13% when squeezed and by +0.13% when stretched, so d ln m/d ln V is 0.07. The net moment doesn't change.", "Its elastic constants didn't settle whether the structure is mechanically stable, and these results are for it with its symmetry kept.", "The remaining notes are on the crystal's structure and ground state.", "The crystal's relaxation began in space group P2_1/c with 20 atoms in the primitive cell, and ended within 0.03 Å of the higher symmetry of space group C2/m.", "The ground state leaves out spin–orbit coupling, which is strong on Ru, and can change or remove the moments, and with them the order and any gap."]}, "run_times": {"this_property": ["r²SCAN relaxation in a fixed cell, 7 runs (20 atoms, 378 k-points, spin-polarised): from 44 s (1 step) to 2.0 min (4 steps) on 16 vCPUs (AMD EPYC), summing to 8.6 min."]}}